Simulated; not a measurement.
{"formula": "Ca10Al3Ti4Ta3Si10O50", "space_group": "P-1", "property": "Bader charges", "method": {"name": "r²SCAN, with Bader's analysis of the density", "program": "our DFT code", "known_error": "In our tests on over 100 crystals, our DFT code's and VASP's mean charges of an element differed by 0.01 e in the median, and by about 0.3 e at most, in perchlorates, where our DFT code's match a calculation with all the electrons."}, "notes": ["Sites are numbered by element in the order of the structure's list, and are given only where an element's atoms differ by 0.05 e or more.", "A Bader charge is not an oxidation state: in a salt it's usually smaller, and in an alloy it also counts how the atoms share the space.", "Our own script averages the atoms' charges, and gives any maximum of the density on a bond between two like atoms of a non-metal or metalloid to those atoms.", "The values leave out spin–orbit coupling.", "The remaining notes are on the crystal's structure and ground state.", "In a wide-gap oxide of Ti, V, Nb, Ta, Mo or W, the gap in r²SCAN is typically 0 to 15% below the measured edge of absorption, by our tests."], "values": {"mean_charges_e": {"Ca": 1.64, "Al": 2.61, "Ti": 2.4, "Ta": 3.08, "Si": 3.31, "O": -1.52}, "charges_of_unlike_sites_e": {"O1": -1.54, "O2": -1.54, "O3": -1.54, "O4": -1.4, "O5": -1.52, "O6": -1.53, "O7": -1.2, "O8": -1.66, "O9": -1.54, "O10": -1.66, "O11": -1.66, "O12": -1.53, "O13": -1.66, "O14": -1.53, "O15": -1.2, "O16": -1.54, "O17": -1.4, "O18": -1.66, "O19": -1.54, "O20": -1.66, "O21": -1.55, "O22": -1.55, "O23": -1.53, "O24": -1.53, "O25": -1.4}, "mean_basin_volumes_Å3": {"Ca": 11.8, "Al": 3.2, "Ti": 6.7, "Ta": 8.8, "Si": 2.8, "O": 14.1}}, "structure": {"cell": {"a": 5.409, "b": 7.037, "c": 24.905, "alpha": 84.65, "beta": 86.01, "gamma": 76.53}, "sites": [["Ca", "2i", 0.058, 0.9152, 0.1326], ["Ca", "2i", 0.1425, 0.4835, 0.266], ["Ca", "2i", 0.2638, 0.2863, 0.5348], ["Ca", "2i", 0.3363, 0.9059, 0.667], ["Ca", "2i", 0.457, 0.7134, 0.9324], ["Al", "1a", 0, 0, 0], ["Al", "2i", 0.3977, 0.8005, 0.7995], ["Ti", "2i", 0.1988, 0.9034, 0.3991], ["Ti", "2i", 0.2006, 0.401, 0.401], ["Ta", "1c", 0, 0.5, 0], ["Ta", "2i", 0.4009, 0.2988, 0.8005], ["Si", "2i", 0.0508, 0.3781, 0.1376], ["Si", "2i", 0.1523, 0.0199, 0.2634], ["Si", "2i", 0.2451, 0.788, 0.5357], ["Si", "2i", 0.353, 0.4145, 0.663], ["Si", "2i", 0.4495, 0.1774, 0.9378], ["O", "2i", 0.0316, 0.6565, 0.5364], ["O", "2i", 0.0402, 0.4384, 0.8234], ["O", "2i", 0.0839, 0.5656, 0.6486], ["O", "2i", 0.1003, 0.7423, 0.9872], ["O", "2i", 0.0992, 0.9213, 0.3241], ["O", "2i", 0.1057, 0.4758, 0.0765], ["O", "2i", 0.1016, 0.664, 0.4135], ["O", "2i", 0.117, 0.833, 0.7516], ["O", "2i", 0.158, 0.9615, 0.5772], ["O", "2i", 0.1715, 0.7432, 0.862], ["O", "2i", 0.2268, 0.0568, 0.9378], ["O", "2i", 0.2423, 0.8387, 0.2232], ["O", "2i", 0.2815, 0.9696, 0.0478], ["O", "2i", 0.2926, 0.3203, 0.7239], ["O", "2i", 0.3014, 0.1376, 0.3862], ["O", "2i", 0.3009, 0.8853, 0.4754], ["O", "2i", 0.2991, 0.0573, 0.8132], ["O", "2i", 0.3201, 0.2321, 0.1522], ["O", "2i", 0.3591, 0.3607, 0.9768], ["O", "2i", 0.3744, 0.1423, 0.2622], ["O", "2i", 0.4318, 0.4568, 0.3367], ["O", "2i", 0.4406, 0.2371, 0.6232], ["O", "2i", 0.4841, 0.3626, 0.4498], ["O", "2i", 0.4946, 0.724, 0.1232], ["O", "2i", 0.4971, 0.5425, 0.787]], "relaxed_in": "r²SCAN", "starting_structure": "a calculated one from the Materials Project"}, "ground_state": {"method": "r²SCAN", "program": "our DFT code", "energy_above_hull_meV_per_atom": 3, "magnetic_order": "none"}, "run_times": {"this_property": ["Our DFT code, r²SCAN single point with Bader charges (80 atoms, 48 k-points): 67 s on 16 vCPUs (AMD EPYC)."]}}